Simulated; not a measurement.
{"formula": "TbPdAl", "space_group": "P-62m", "property": "plasma frequency and Fermi velocity", "method": {"name": "r²SCAN", "program": "Our DFT code and BoltzTraP2 26.3.1", "known_error": "In our tests on 28 metals, its plasma frequencies missed the measured ones by 13% in the median and were mostly too high, most of all in the magnets Fe and FeSn, at 1.7 and 2.6 times the measured."}, "notes": ["BoltzTraP2 interpolated the bands from 252 irreducible k-points. The sums over the Fermi surface are at 300 K, without spin–orbit coupling. The plasma frequency is Drude's, unscreened. All electrons are taken to have one mean free path λ, which isn't calculated. Correlations that make electrons heavier are left out.", "The remaining notes are on the crystal's structure and ground state.", "A real form can lie above another if it is made at high pressure or temperature. DFT can also misrank two forms, as r²SCAN puts rutile above anatase, and hcp Co above bcc.", "Tb is calculated as trivalent, with its 4f electrons held in the core, so their moment and levels are left out. Its PAW file is pslibrary's, regenerated with an added f projector that was set by agreement with VASP."], "caution": "The crystal's structure or ground state is in some doubt; see the notes after the results.", "structure": {"cell": {"a": 7.062, "c": 4.131}, "sites": [["Tb", "3f", 0.4172, 0, 0], ["Pd", "1a", 0, 0, 0], ["Pd", "2d", "1/3", "2/3", 0.5], ["Al", "3g", 0.7671, 0, 0.5]], "relaxed_in": "r²SCAN", "starting_structure": "a calculated one from the Materials Project"}, "values": {"plasma_frequency_eV": 3.71, "rms_fermi_velocity_1e5_m_per_s": 4.11, "resistivity_times_mean_free_path_1e-16_ohm_m2": 15.5, "lowest_plasma_frequency_eV": 2.91, "highest_plasma_frequency_eV": 4.93, "resistivity_times_mean_free_path_along_best_axis_1e-16_ohm_m2": 9.11, "resistivity_times_mean_free_path_along_worst_axis_1e-16_ohm_m2": 24.0}, "ground_state": {"method": "r²SCAN", "program": "our DFT code", "energy_above_hull_meV_per_atom": 11, "magnetic_order_without_4f_moments": "none"}, "notes_on_the_results": {"notes": ["The plasma frequency is 2.91 eV in the ab plane and 4.93 along c, with a root mean square of 3.71. On their own k-mesh, these sums have 0.62 states per eV and atom at the Fermi level.", "The resistivity times λ is 24.0 × 10⁻¹⁶ Ω m² in the ab plane and 9.11 along c, with a harmonic mean of 15.5.", "The remaining notes are on the crystal's structure and ground state.", "The crystal lies 11 meV per atom above another structure of this formula, one from the Materials Project in space group Pnma."]}, "run_times": {"this_property": ["Our DFT code, r²SCAN single point with band energies (9 atoms, 360 k-points, bands at 48 k-points): 29 s on 4 vCPUs (AMD EPYC).", "Our DFT code, r²SCAN single point with band energies, 4 runs (9 atoms, 360 k-points): from 11 s (bands at 126 k-points) to 16 s (bands at 320 k-points) on 16 vCPUs (AMD EPYC), summing to 56 s.", "BoltzTraP2, band interpolation and Boltzmann transport, 3 runs (9 atoms, 7 bands): from 8 s (126 irreducible k-points) to 11 s (252 irreducible k-points) on 4 vCPUs (AMD EPYC), summing to 28 s.", "Together these used 19 vCPU-minutes."]}}